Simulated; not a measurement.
{"formula": "La4RuPt2", "space_group": "Pbam", "property": "Bader charges", "method": {"name": "r²SCAN, with Bader's analysis of the density", "program": "our DFT code", "known_error": "In our tests on over 100 crystals, our DFT code's and VASP's mean charges of an element differed by 0.01 e in the median, and by about 0.3 e at most, in perchlorates, where our DFT code's match a calculation with all the electrons."}, "notes": ["A Bader charge is not an oxidation state: in a salt it's usually smaller, and in an alloy it also counts how the atoms share the space.", "Our own script averages the atoms' charges, and gives any maximum of the density on a bond between two like atoms of a non-metal or metalloid to those atoms.", "Electrons between the atoms, as in an electride, count as an atom's unless the density has a maximum there.", "The values leave out spin–orbit coupling."], "values": {"mean_charges_e": {"La": 1.3, "Ru": -1.82, "Pt": -1.69}, "mean_basin_volumes_Å3": {"La": 24.8, "Ru": 31.3, "Pt": 34.8}}, "structure": {"cell": {"a": 7.468, "b": 12.326, "c": 4.345}, "sites": [["La", "4g", 0.128, 0.2068, 0], ["La", "4h", 0.2442, 0.9549, 0.5], ["Ru", "2a", 0, 0, 0], ["Pt", "4h", 0.0914, 0.6879, 0.5]], "relaxed_in": "r²SCAN", "starting_structure": "a calculated one from the Alexandria database"}, "ground_state": {"method": "r²SCAN", "program": "our DFT code", "energy_above_hull_meV_per_atom": 27, "magnetic_order": "none"}, "run_times": {"this_property": ["Our DFT code, r²SCAN single point with Bader charges (14 atoms, 240 k-points): 23 s on 16 vCPUs (AMD EPYC)."]}}